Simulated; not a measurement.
{"material": "amorphous Hf₀.₇Zr₀.₃O₁.₄₅N₀.₃₆ on GaN", "family": "amorphous insulators on GaN and silicon carbide", "design": {"channel": "GaN", "host": "Hf", "guest": "Zr", "share": 0.3, "nitrogen": 0.2}, "what": "one periodic stack of amorphous Hf₀.₇Zr₀.₃O₁.₄₅N₀.₃₆ and GaN(0001), with two interfaces", "formula": "Ga120Hf28Zr12H18N136O65", "method": "Quenched from the melt with the learned potential PET-MAD, and partly relaxed in r²SCAN with the channel's inner planes held. The barriers use this stack's line-up, HSE06 edges for the channel, and dielectric-dependent PBE0 edges for the vibrating glass. The channel is two mirrored halves, whose backs are capped with hydrogen and face each other across a gap.", "check_against_measurements": {"summary": "Barriers for holes were compared with 18 photoemission values from three groups, mostly of simple oxides on GaN. A change of insulator within one group's values was 0.63 eV off, against 1.03 eV for predicting no change, but among the metal oxides alone it was hardly better than predicting no change. Barriers for electrons failed the same check (1.6 eV off, no better than no change), and oxynitrides, the interface's own dipole and the other properties are unchecked.", "properties": {"barrier for holes": {"bar": "missed, with an error in a change of 0.63 eV, where 0.5 was allowed and predicting no change gives 1.03", "least_change_taken_as_resolved": "0.65 eV"}}, "failed": {"barrier for electrons": "an error in a change of 1.63 eV, against a bar of 0.50 and 1.60 for predicting no change"}}, "known_limit": "Against 12 measured cases on GaN and SiC, ten of this method's conduction edges were within about 0.8 eV, as often high as low. MgO's was about 3 eV too low, and that of an oxide of Al and Ti 1.5 eV too high. So a change in the barrier for electrons between insulators was no better than predicting none.", "caveats": ["By our own rule, a cell is partly crystallised if its cations' strongest Bragg peak is over half a perfect crystal's. Glassy ones have 0.15 to 0.4 of it, and some lie between.", "The hybrid's gaps of these glasses can miss those of real films by about 2 eV either way. Silica's is 9.9 eV against a measured 8.9 (Afanas'ev and Stesmans, 2000), and MgO's barriers on GaN are 2.3 eV for holes and 0.1 for electrons, against a measured 1.2 and 2.8 (Supardan and colleagues, 2019)."], "against_photoemission": "This very pair wasn't compared. In the check's HfO₂ on GaN, the barrier for holes is 0.31 eV above the median of 2 series of measurements (whose values span 1.3 eV). Nitrogen moves the valence edge, and this design may miss by another amount.", "quench_ps": 13.8, "partly_crystallised": false, "strongest_bragg_peak_of_the_cations": 0.242, "barriers_ev": {"electrons": 1.056, "holes": 0.254}, "r2scan_gap_at_one_k_point_ev": 2.003, "largest_force_left_ev_angstrom": 0.699, "structure_from_learned_potential": {"lattice_angstrom": [[9.567, 5.524, 0.0], [-9.567, 5.524, 0.0], [0.0, 0.0, 46.359]], "sites_fractional": [["Ga", 0.9972, 0.502, 0.6075], ["Ga", 0.1791, 0.855, 0.6055], ["Ga", 0.9918, 0.0018, 0.6035], ["Ga", 0.1668, 0.3348, 0.5978], ["Ga", 0.331, 0.669, 0.6081], ["Ga", 0.3213, 0.1446, 0.6079], ["Ga", 0.4997, 0.5029, 0.6057], ["Ga", 0.6645, 0.8315, 0.6065], ["Ga", 0.5034, 0.9989, 0.6031], ["Ga", 0.6647, 0.334, 0.6032], ["Ga", 0.8416, 0.6754, 0.6049], ["Ga", 0.8282, 0.1652, 0.6049], ["N", 0.1647, 0.6731, 0.5947], ["N", 0.3426, 0.0027, 0.588], ["N", 0.1658, 0.1664, 0.5921], ["N", 0.3316, 0.5039, 0.5915], ["N", 0.4965, 0.8271, 0.5913], ["N", 0.4889, 0.3257, 0.5935], ["N", 0.6704, 0.6687, 0.5909], ["N", 0.827, 0.0007, 0.5902], ["N", 0.6673, 0.1693, 0.5903], ["N", 0.8356, 0.5033, 0.5911], ["N", 0.0059, 0.8418, 0.5905], ["N", 0.9986, 0.3356, 0.5921], ["Ga", 0.1668, 0.6681, 0.5506], ["Ga", 0.3345, 0.0004, 0.5477], ["Ga", 0.1673, 0.1648, 0.5487], ["Ga", 0.3356, 0.5031, 0.5487], ["Ga", 0.4998, 0.8321, 0.5495], ["Ga", 0.4976, 0.3315, 0.5503], ["Ga", 0.6678, 0.6678, 0.5494], ["Ga", 0.8317, 0.9995, 0.5489], ["Ga", 0.6663, 0.1667, 0.5487], ["Ga", 0.8341, 0.501, 0.5492], ["Ga", 0.0007, 0.8336, 0.5489], ["Ga", 0.9977, 0.3336, 0.5488], ["N", 0.0, 0.5, 0.5354], ["N", 0.1667, 0.8333, 0.5354], ["N", 0.0, 0.0, 0.5354], ["N", 0.1667, 0.3333, 0.5354], ["N", 0.3333, 0.6667, 0.5354], ["N", 0.3333, 0.1667, 0.5354], ["N", 0.5, 0.5, 0.5354], ["N", 0.6667, 0.8333, 0.5354], ["N", 0.5, 0.0, 0.5354], ["N", 0.6667, 0.3333, 0.5354], ["N", 0.8333, 0.6667, 0.5354], ["N", 0.8333, 0.1667, 0.5354], ["Ga", 0.0, 0.5, 0.4932], ["Ga", 0.1667, 0.8333, 0.4932], ["Ga", 0.0, 0.0, 0.4932], ["Ga", 0.1667, 0.3333, 0.4932], ["Ga", 0.3333, 0.6667, 0.4932], ["Ga", 0.3333, 0.1667, 0.4932], ["Ga", 0.5, 0.5, 0.4932], ["Ga", 0.6667, 0.8333, 0.4932], ["Ga", 0.5, 0.0, 0.4932], ["Ga", 0.6667, 0.3333, 0.4932], ["Ga", 0.8333, 0.6667, 0.4932], ["Ga", 0.8333, 0.1667, 0.4932], ["N", 0.1667, 0.6667, 0.4794], ["N", 0.3333, 1.0, 0.4794], ["N", 0.1667, 0.1667, 0.4794], ["N", 0.3333, 0.5, 0.4794], ["N", 0.5, 0.8333, 0.4794], ["N", 0.5, 0.3333, 0.4794], ["N", 0.6667, 0.6667, 0.4794], ["N", 0.8333, 1.0, 0.4794], ["N", 0.6667, 0.1667, 0.4794], ["N", 0.8333, 0.5, 0.4794], ["N", 0.0, 0.8333, 0.4794], ["N", 1.0, 0.3333, 0.4794], ["Ga", 0.1667, 0.6667, 0.4372], ["Ga", 0.3333, 1.0, 0.4372], ["Ga", 0.1667, 0.1667, 0.4372], ["Ga", 0.3333, 0.5, 0.4372], ["Ga", 0.5, 0.8333, 0.4372], ["Ga", 0.5, 0.3333, 0.4372], ["Ga", 0.6667, 0.6667, 0.4372], ["Ga", 0.8333, 1.0, 0.4372], ["Ga", 0.6667, 0.1667, 0.4372], ["Ga", 0.8333, 0.5, 0.4372], ["Ga", 0.0, 0.8333, 0.4372], ["Ga", 1.0, 0.3333, 0.4372], ["N", 0.0, 0.5, 0.4233], ["N", 0.1667, 0.8333, 0.4233], ["N", 0.0, 0.0, 0.4233], ["N", 0.1667, 0.3333, 0.4233], ["N", 0.3333, 0.6667, 0.4233], ["N", 0.3333, 0.1667, 0.4233], ["N", 0.5, 0.5, 0.4233], ["N", 0.6667, 0.8333, 0.4233], ["N", 0.5, 0.0, 0.4233], ["N", 0.6667, 0.3333, 0.4233], ["N", 0.8333, 0.6667, 0.4233], ["N", 0.8333, 0.1667, 0.4233], ["Ga", 0.0, 0.5, 0.3811], ["Ga", 0.1667, 0.8333, 0.3811], ["Ga", 0.0, 0.0, 0.3811], ["Ga", 0.1667, 0.3333, 0.3811], ["Ga", 0.3333, 0.6667, 0.3811], ["Ga", 0.3333, 0.1667, 0.3811], ["Ga", 0.5, 0.5, 0.3811], ["Ga", 0.6667, 0.8333, 0.3811], ["Ga", 0.5, 0.0, 0.3811], ["Ga", 0.6667, 0.3333, 0.3811], ["Ga", 0.8333, 0.6667, 0.3811], ["Ga", 0.8333, 0.1667, 0.3811], ["N", 0.1667, 0.6667, 0.3673], ["N", 0.3333, 1.0, 0.3673], ["N", 0.1667, 0.1667, 0.3673], ["N", 0.3333, 0.5, 0.3673], ["N", 0.5, 0.8333, 0.3673], ["N", 0.5, 0.3333, 0.3673], ["N", 0.6667, 0.6667, 0.3673], ["N", 0.8333, 1.0, 0.3673], ["N", 0.6667, 0.1667, 0.3673], ["N", 0.8333, 0.5, 0.3673], ["N", 0.0, 0.8333, 0.3673], ["N", 1.0, 0.3333, 0.3673], ["H", 0.3333, 1.0, 0.3453], ["H", 0.1667, 0.1667, 0.3453], ["H", 0.3333, 0.5, 0.3453], ["H", 0.5, 0.8333, 0.3453], ["H", 0.6667, 0.6667, 0.3453], ["H", 0.6667, 0.1667, 0.3453], ["H", 0.8333, 0.5, 0.3453], ["H", 0.0, 0.8333, 0.3453], ["H", 1.0, 0.3333, 0.3453], ["Ga", 0.0016, 0.4992, 0.0007], ["Ga", 0.1687, 0.8295, 0.0014], ["Ga", 0.0037, 0.0018, 0.9997], ["Ga", 0.1679, 0.3326, 0.0013], ["Ga", 0.3339, 0.6617, 0.0016], ["Ga", 0.3363, 0.1639, 0.9983], ["Ga", 0.4985, 0.4989, 0.0009], ["Ga", 0.6675, 0.8348, 0.9996], ["Ga", 0.4968, 0.9936, 0.0008], ["Ga", 0.6678, 0.333, 0.0], ["Ga", 0.8348, 0.6648, 0.0001], ["Ga", 0.8359, 0.168, 0.0004], ["N", 0.1677, 0.6639, 0.0147], ["N", 0.334, 0.9979, 0.0145], ["N", 0.1707, 0.1662, 0.0137], ["N", 0.3331, 0.4963, 0.0152], ["N", 0.5011, 0.8291, 0.0146], ["N", 0.5006, 0.3325, 0.0133], ["N", 0.6687, 0.6676, 0.0131], ["N", 0.8353, 0.9997, 0.0133], ["N", 0.6661, 0.1643, 0.0129], ["N", 0.8331, 0.4992, 0.0143], ["N", 0.0005, 0.8326, 0.0129], ["N", 0.0004, 0.3322, 0.0143], ["Ga", 0.1669, 0.6664, 0.0565], ["Ga", 0.3337, 0.0002, 0.0562], ["Ga", 0.1678, 0.1667, 0.0558], ["Ga", 0.3333, 0.4995, 0.0567], ["Ga", 0.5004, 0.8327, 0.0564], ["Ga", 0.4997, 0.3328, 0.0556], ["Ga", 0.6671, 0.6671, 0.0557], ["Ga", 0.8337, 0.9999, 0.0558], ["Ga", 0.6665, 0.1665, 0.0557], ["Ga", 0.8332, 0.4999, 0.0561], ["Ga", 1.0, 0.8333, 0.0557], ["Ga", 0.0001, 0.3333, 0.0563], ["N", 0.0, 0.5, 0.0698], ["N", 0.1667, 0.8333, 0.0698], ["N", 0.0, 0.0, 0.0698], ["N", 0.1667, 0.3333, 0.0698], ["N", 0.3333, 0.6667, 0.0698], ["N", 0.3333, 0.1667, 0.0698], ["N", 0.5, 0.5, 0.0698], ["N", 0.6667, 0.8333, 0.0698], ["N", 0.5, 0.0, 0.0698], ["N", 0.6667, 0.3333, 0.0698], ["N", 0.8333, 0.6667, 0.0698], ["N", 0.8333, 0.1667, 0.0698], ["Ga", 0.0, 0.5, 0.112], ["Ga", 0.1667, 0.8333, 0.112], ["Ga", 0.0, 0.0, 0.112], ["Ga", 0.1667, 0.3333, 0.112], ["Ga", 0.3333, 0.6667, 0.112], ["Ga", 0.3333, 0.1667, 0.112], ["Ga", 0.5, 0.5, 0.112], ["Ga", 0.6667, 0.8333, 0.112], ["Ga", 0.5, 0.0, 0.112], ["Ga", 0.6667, 0.3333, 0.112], ["Ga", 0.8333, 0.6667, 0.112], ["Ga", 0.8333, 0.1667, 0.112], ["N", 0.1667, 0.6667, 0.1259], ["N", 0.3333, 1.0, 0.1259], ["N", 0.1667, 0.1667, 0.1259], ["N", 0.3333, 0.5, 0.1259], ["N", 0.5, 0.8333, 0.1259], ["N", 0.5, 0.3333, 0.1259], ["N", 0.6667, 0.6667, 0.1259], ["N", 0.8333, 1.0, 0.1259], ["N", 0.6667, 0.1667, 0.1259], ["N", 0.8333, 0.5, 0.1259], ["N", 0.0, 0.8333, 0.1259], ["N", 1.0, 0.3333, 0.1259], ["Ga", 0.1667, 0.6667, 0.1681], ["Ga", 0.3333, 1.0, 0.1681], ["Ga", 0.1667, 0.1667, 0.1681], ["Ga", 0.3333, 0.5, 0.1681], ["Ga", 0.5, 0.8333, 0.1681], ["Ga", 0.5, 0.3333, 0.1681], ["Ga", 0.6667, 0.6667, 0.1681], ["Ga", 0.8333, 1.0, 0.1681], ["Ga", 0.6667, 0.1667, 0.1681], ["Ga", 0.8333, 0.5, 0.1681], ["Ga", 0.0, 0.8333, 0.1681], ["Ga", 1.0, 0.3333, 0.1681], ["N", 0.0, 0.5, 0.1819], ["N", 0.1667, 0.8333, 0.1819], ["N", 0.0, 0.0, 0.1819], ["N", 0.1667, 0.3333, 0.1819], ["N", 0.3333, 0.6667, 0.1819], ["N", 0.3333, 0.1667, 0.1819], ["N", 0.5, 0.5, 0.1819], ["N", 0.6667, 0.8333, 0.1819], ["N", 0.5, 0.0, 0.1819], ["N", 0.6667, 0.3333, 0.1819], ["N", 0.8333, 0.6667, 0.1819], ["N", 0.8333, 0.1667, 0.1819], ["Ga", 0.0, 0.5, 0.2241], ["Ga", 0.1667, 0.8333, 0.2241], ["Ga", 0.0, 0.0, 0.2241], ["Ga", 0.1667, 0.3333, 0.2241], ["Ga", 0.3333, 0.6667, 0.2241], ["Ga", 0.3333, 0.1667, 0.2241], ["Ga", 0.5, 0.5, 0.2241], ["Ga", 0.6667, 0.8333, 0.2241], ["Ga", 0.5, 0.0, 0.2241], ["Ga", 0.6667, 0.3333, 0.2241], ["Ga", 0.8333, 0.6667, 0.2241], ["Ga", 0.8333, 0.1667, 0.2241], ["N", 0.1667, 0.6667, 0.2379], ["N", 0.3333, 1.0, 0.2379], ["N", 0.1667, 0.1667, 0.2379], ["N", 0.3333, 0.5, 0.2379], ["N", 0.5, 0.8333, 0.2379], ["N", 0.5, 0.3333, 0.2379], ["N", 0.6667, 0.6667, 0.2379], ["N", 0.8333, 1.0, 0.2379], ["N", 0.6667, 0.1667, 0.2379], ["N", 0.8333, 0.5, 0.2379], ["N", 0.0, 0.8333, 0.2379], ["N", 1.0, 0.3333, 0.2379], ["H", 0.3333, 1.0, 0.2599], ["H", 0.1667, 0.1667, 0.2599], ["H", 0.3333, 0.5, 0.2599], ["H", 0.5, 0.8333, 0.2599], ["H", 0.6667, 0.6667, 0.2599], ["H", 0.6667, 0.1667, 0.2599], ["H", 0.8333, 0.5, 0.2599], ["H", 0.0, 0.8333, 0.2599], ["H", 1.0, 0.3333, 0.2599], ["Zr", 0.6883, 0.538, 0.6611], ["N", 0.2293, 0.9966, 0.6399], ["O", 0.1801, 0.8278, 0.9614], ["O", 0.486, 0.2096, 0.7547], ["Zr", 0.3897, 0.9807, 0.676], ["O", 0.1289, 0.3402, 0.9046], ["O", 0.2821, 0.5399, 0.8518], ["O", 0.0297, 0.0256, 0.9595], ["O", 0.6547, 0.4751, 0.9141], ["O", 0.5039, 0.6113, 0.9071], ["O", 0.3188, 0.2534, 0.8021], ["Hf", 0.8156, 0.9986, 0.6701], ["N", 0.4185, 0.8742, 0.8499], ["N", 0.836, 0.7452, 0.8096], ["Hf", 0.462, 0.0217, 0.8835], ["O", 0.0051, 0.8546, 0.8619], ["Hf", 0.2814, 0.5551, 0.749], ["O", 0.623, 0.3194, 0.8031], ["Hf", 0.1469, 0.5944, 0.6787], ["O", 0.1333, 0.8412, 0.7998], ["O", 0.6093, 0.5967, 0.6955], ["O", 0.8817, 0.7144, 0.7452], ["O", 0.7798, 0.5346, 0.8515], ["Hf", 0.3157, 0.4103, 0.8289], ["O", 0.2745, 0.6376, 0.7925], ["Hf", 0.3077, 0.4925, 0.9329], ["O", 0.6924, 0.3618, 0.6426], ["O", 0.0079, 0.972, 0.6942], ["O", 0.7784, 0.1944, 0.8088], ["O", 0.9703, 0.0667, 0.7949], ["Hf", 0.1737, 0.1092, 0.7158], ["O", 0.1477, 0.2355, 0.8496], ["Hf", 0.3019, 0.8142, 0.8143], ["O", 0.1571, 0.7769, 0.6772], ["Zr", 0.6299, 0.5653, 0.8747], ["Hf", 0.5802, 0.8976, 0.7317], ["O", 0.1615, 0.339, 0.9612], ["O", 0.314, 0.4007, 0.7589], ["N", 0.4275, 0.9529, 0.7793], ["Hf", 0.6547, 0.733, 0.8101], ["O", 0.4868, 0.9882, 0.6418], ["N", 0.5152, 0.5396, 0.6449], ["O", 0.266, 0.5592, 0.7065], ["Hf", 0.6622, 0.0209, 0.9345], ["O", 0.782, 0.3472, 0.7492], ["O", 0.7276, 0.4377, 0.6948], ["Hf", 0.971, 0.7103, 0.8342], ["N", 0.1432, 0.0295, 0.758], ["O", 0.3563, 0.2696, 0.7025], ["N", 0.7184, 0.0835, 0.7505], ["Hf", 0.1534, 0.2094, 0.7752], ["O", 0.7792, 0.7447, 0.9016], ["Hf", 0.5062, 0.2707, 0.9298], ["O", 0.6768, 0.8402, 0.9584], ["O", 0.435, 0.3997, 0.8604], ["Zr", 0.0104, 0.1738, 0.9362], ["O", 0.677, 0.3458, 0.9596], ["Zr", 0.7485, 0.3365, 0.8372], ["Zr", 0.51, 0.6899, 0.6707], ["Hf", 0.5016, 0.3716, 0.7807], ["O", 0.602, 0.1544, 0.9178], ["O", 0.4942, 0.6953, 0.7468], ["O", 0.1474, 0.7159, 0.7448], ["O", 0.1231, 0.3413, 0.8043], ["Zr", 0.192, 0.9871, 0.9369], ["O", 0.9603, 0.3627, 0.8447], ["Hf", 0.901, 0.9304, 0.8831], ["O", 0.0598, 0.4482, 0.7592], ["O", 0.3958, 0.1722, 0.8917], ["N", 0.6568, 0.847, 0.6469], ["N", 0.1153, 0.6435, 0.841], ["Hf", 0.6862, 0.6921, 0.7331], ["O", 0.6176, 0.1932, 0.8598], ["Hf", 0.2519, 0.9177, 0.7553], ["O", 0.359, 0.3439, 0.9204], ["Zr", 0.3285, 0.7991, 0.9342], ["O", 0.5619, 0.1645, 0.6911], ["O", 0.2794, 0.9993, 0.7146], ["O", 0.9631, 0.9977, 0.6431], ["O", 0.4431, 0.8613, 0.7003], ["O", 0.4966, 0.9532, 0.962], ["Hf", 0.0755, 0.502, 0.8076], ["O", 0.0651, 0.2062, 0.7356], ["Hf", 0.1019, 0.5123, 0.8787], ["O", 0.9945, 0.4699, 0.6484], ["Hf", 0.6202, 0.1499, 0.7769], ["N", 0.2771, 0.9147, 0.9079], ["O", 0.9839, 0.5013, 0.9619], ["Hf", 0.9426, 0.1746, 0.8279], ["N", 0.3528, 0.1457, 0.9582], ["Zr", 0.8975, 0.2513, 0.7356], ["O", 0.6031, 0.4868, 0.7465], ["O", 0.8209, 0.6527, 0.9584], ["Hf", 0.6589, 0.6701, 0.9389], ["Hf", 0.4447, 0.7279, 0.8747], ["O", 0.3131, 0.6483, 0.6491], ["O", 0.8381, 0.0423, 0.9112], ["Hf", 0.0434, 0.8725, 0.6616], ["Zr", 0.2602, 0.2414, 0.8856], ["O", 0.8466, 0.0093, 0.851], ["O", 0.844, 0.161, 0.9598], ["N", 0.5175, 0.8856, 0.9058], ["N", 0.703, 0.8612, 0.706], ["N", 0.6082, 0.7163, 0.8527], ["Zr", 0.5419, 0.3057, 0.7151], ["O", 0.9706, 0.4623, 0.7054], ["O", 0.8144, 0.1632, 0.6447], ["N", 0.2668, 0.6279, 0.9054], ["O", 0.8463, 0.18, 0.6957], ["N", 0.8735, 0.6944, 0.6458], ["Hf", 0.8447, 0.499, 0.9371], ["Hf", 0.9397, 0.8742, 0.777], ["O", 0.9298, 0.5428, 0.7931], ["O", 0.9411, 0.4977, 0.9005], ["O", 0.7406, 0.8347, 0.7688], ["O", 0.494, 0.5219, 0.9612], ["Zr", 0.8099, 0.3219, 0.6721], ["Hf", 0.9423, 0.5537, 0.7482], ["O", 0.3235, 0.6415, 0.9621], ["O", 0.5064, 0.5333, 0.8043], ["O", 0.0901, 0.0662, 0.9052]]}, "structure_after_r2scan": {"lattice_angstrom": [[9.567, 5.524, 0.0], [-9.567, 5.524, 0.0], [0.0, 0.0, 46.359]], "sites_fractional": [["Ga", 0.9996, 0.5009, 0.6062], ["Ga", 0.1774, 0.8526, 0.6062], ["Ga", 0.9923, 0.999, 0.6043], ["Ga", 0.1677, 0.3338, 0.598], ["Ga", 0.3334, 0.6676, 0.6077], ["Ga", 0.3203, 0.1424, 0.6081], ["Ga", 0.5023, 0.4994, 0.6064], ["Ga", 0.6652, 0.8291, 0.6065], ["Ga", 0.5027, 0.9965, 0.6044], ["Ga", 0.6663, 0.3316, 0.603], ["Ga", 0.8439, 0.6753, 0.6054], ["Ga", 0.8306, 0.1627, 0.6045], ["N", 0.1672, 0.6727, 0.5945], ["N", 0.3424, 0.0004, 0.5885], ["N", 0.1657, 0.1648, 0.5922], ["N", 0.3345, 0.5022, 0.5918], ["N", 0.498, 0.8268, 0.5914], ["N", 0.4904, 0.3229, 0.5934], ["N", 0.6713, 0.6661, 0.5911], ["N", 0.8281, 0.9978, 0.5902], ["N", 0.6676, 0.1659, 0.5907], ["N", 0.8366, 0.5027, 0.591], ["N", 0.0063, 0.8404, 0.5905], ["N", 0.9996, 0.3337, 0.5912], ["Ga", 0.1674, 0.6687, 0.5507], ["Ga", 0.3346, 0.0001, 0.5482], ["Ga", 0.1671, 0.1644, 0.5489], ["Ga", 0.336, 0.5029, 0.549], ["Ga", 0.5001, 0.8325, 0.5497], ["Ga", 0.4976, 0.3312, 0.5504], ["Ga", 0.6681, 0.6675, 0.5497], ["Ga", 0.8317, 0.9989, 0.549], ["Ga", 0.6661, 0.1659, 0.549], ["Ga", 0.8341, 0.5013, 0.5492], ["Ga", 0.0007, 0.8334, 0.549], ["Ga", 0.998, 0.3333, 0.5486], ["N", 0.0, 0.5, 0.5354], ["N", 0.1667, 0.8333, 0.5354], ["N", 0.0, 0.0, 0.5354], ["N", 0.1667, 0.3333, 0.5354], ["N", 0.3333, 0.6667, 0.5354], ["N", 0.3333, 0.1667, 0.5354], ["N", 0.5, 0.5, 0.5354], ["N", 0.6667, 0.8333, 0.5354], ["N", 0.5, 0.0, 0.5354], ["N", 0.6667, 0.3333, 0.5354], ["N", 0.8333, 0.6667, 0.5354], ["N", 0.8333, 0.1667, 0.5354], ["Ga", 0.0, 0.5, 0.4932], ["Ga", 0.1667, 0.8333, 0.4932], ["Ga", 0.0, 0.0, 0.4932], ["Ga", 0.1667, 0.3333, 0.4932], ["Ga", 0.3333, 0.6667, 0.4932], ["Ga", 0.3333, 0.1667, 0.4932], ["Ga", 0.5, 0.5, 0.4932], ["Ga", 0.6667, 0.8333, 0.4932], ["Ga", 0.5, 0.0, 0.4932], ["Ga", 0.6667, 0.3333, 0.4932], ["Ga", 0.8333, 0.6667, 0.4932], ["Ga", 0.8333, 0.1667, 0.4932], ["N", 0.1667, 0.6667, 0.4794], ["N", 0.3333, 1.0, 0.4794], ["N", 0.1667, 0.1667, 0.4794], ["N", 0.3333, 0.5, 0.4794], ["N", 0.5, 0.8333, 0.4794], ["N", 0.5, 0.3333, 0.4794], ["N", 0.6667, 0.6667, 0.4794], ["N", 0.8333, 1.0, 0.4794], ["N", 0.6667, 0.1667, 0.4794], ["N", 0.8333, 0.5, 0.4794], ["N", 0.0, 0.8333, 0.4794], ["N", 1.0, 0.3333, 0.4794], ["Ga", 0.1667, 0.6667, 0.4372], ["Ga", 0.3333, 1.0, 0.4372], ["Ga", 0.1667, 0.1667, 0.4372], ["Ga", 0.3333, 0.5, 0.4372], ["Ga", 0.5, 0.8333, 0.4372], ["Ga", 0.5, 0.3333, 0.4372], ["Ga", 0.6667, 0.6667, 0.4372], ["Ga", 0.8333, 1.0, 0.4372], ["Ga", 0.6667, 0.1667, 0.4372], ["Ga", 0.8333, 0.5, 0.4372], ["Ga", 0.0, 0.8333, 0.4372], ["Ga", 1.0, 0.3333, 0.4372], ["N", 0.0, 0.5, 0.4233], ["N", 0.1667, 0.8333, 0.4233], ["N", 0.0, 0.0, 0.4233], ["N", 0.1667, 0.3333, 0.4233], ["N", 0.3333, 0.6667, 0.4233], ["N", 0.3333, 0.1667, 0.4233], ["N", 0.5, 0.5, 0.4233], ["N", 0.6667, 0.8333, 0.4233], ["N", 0.5, 0.0, 0.4233], ["N", 0.6667, 0.3333, 0.4233], ["N", 0.8333, 0.6667, 0.4233], ["N", 0.8333, 0.1667, 0.4233], ["Ga", 0.0, 0.5, 0.3811], ["Ga", 0.1667, 0.8333, 0.3811], ["Ga", 0.0, 0.0, 0.3811], ["Ga", 0.1667, 0.3333, 0.3811], ["Ga", 0.3333, 0.6667, 0.3811], ["Ga", 0.3333, 0.1667, 0.3811], ["Ga", 0.5, 0.5, 0.3811], ["Ga", 0.6667, 0.8333, 0.3811], ["Ga", 0.5, 0.0, 0.3811], ["Ga", 0.6667, 0.3333, 0.3811], ["Ga", 0.8333, 0.6667, 0.3811], ["Ga", 0.8333, 0.1667, 0.3811], ["N", 0.1667, 0.6667, 0.3673], ["N", 0.3333, 1.0, 0.3673], ["N", 0.1667, 0.1667, 0.3673], ["N", 0.3333, 0.5, 0.3673], ["N", 0.5, 0.8333, 0.3673], ["N", 0.5, 0.3333, 0.3673], ["N", 0.6667, 0.6667, 0.3673], ["N", 0.8333, 1.0, 0.3673], ["N", 0.6667, 0.1667, 0.3673], ["N", 0.8333, 0.5, 0.3673], ["N", 0.0, 0.8333, 0.3673], ["N", 1.0, 0.3333, 0.3673], ["H", 0.3333, 1.0, 0.3453], ["H", 0.1667, 0.1667, 0.3453], ["H", 0.3333, 0.5, 0.3453], ["H", 0.5, 0.8333, 0.3453], ["H", 0.6667, 0.6667, 0.3453], ["H", 0.6667, 0.1667, 0.3453], ["H", 0.8333, 0.5, 0.3453], ["H", 0.0, 0.8333, 0.3453], ["H", 1.0, 0.3333, 0.3453], ["Ga", 0.0012, 0.5009, 0.0005], ["Ga", 0.1687, 0.8317, 0.0012], ["Ga", 0.0035, 0.0037, 0.9998], ["Ga", 0.1682, 0.3344, 0.0013], ["Ga", 0.334, 0.6637, 0.0014], ["Ga", 0.3365, 0.1656, 0.9982], ["Ga", 0.4987, 0.5012, 0.0007], ["Ga", 0.6676, 0.8369, 0.9993], ["Ga", 0.4972, 0.9957, 0.0006], ["Ga", 0.6674, 0.3349, 1.0], ["Ga", 0.8345, 0.667, 1.0], ["Ga", 0.8356, 0.1695, 0.0004], ["N", 0.1678, 0.6657, 0.0145], ["N", 0.3343, 0.9994, 0.0145], ["N", 0.1708, 0.168, 0.0138], ["N", 0.3334, 0.4985, 0.0151], ["N", 0.5012, 0.831, 0.0145], ["N", 0.5008, 0.3346, 0.0133], ["N", 0.6689, 0.6698, 0.0132], ["N", 0.8353, 0.0015, 0.0135], ["N", 0.666, 0.1663, 0.013], ["N", 0.8331, 0.5012, 0.0142], ["N", 0.0007, 0.8344, 0.013], ["N", 0.0006, 0.3342, 0.0143], ["Ga", 0.1668, 0.6665, 0.0562], ["Ga", 0.3337, 0.0004, 0.0561], ["Ga", 0.1678, 0.1669, 0.0557], ["Ga", 0.3333, 0.4997, 0.0566], ["Ga", 0.5004, 0.833, 0.0561], ["Ga", 0.4997, 0.3331, 0.0555], ["Ga", 0.6671, 0.6674, 0.0556], ["Ga", 0.8336, 1.0, 0.0557], ["Ga", 0.6665, 0.1667, 0.0556], ["Ga", 0.8331, 0.5002, 0.056], ["Ga", 0.9999, 0.8335, 0.0557], ["Ga", 0.0002, 0.3336, 0.0561], ["N", 0.0, 0.5, 0.0698], ["N", 0.1667, 0.8333, 0.0698], ["N", 0.0, 0.0, 0.0698], ["N", 0.1667, 0.3333, 0.0698], ["N", 0.3333, 0.6667, 0.0698], ["N", 0.3333, 0.1667, 0.0698], ["N", 0.5, 0.5, 0.0698], ["N", 0.6667, 0.8333, 0.0698], ["N", 0.5, 0.0, 0.0698], ["N", 0.6667, 0.3333, 0.0698], ["N", 0.8333, 0.6667, 0.0698], ["N", 0.8333, 0.1667, 0.0698], ["Ga", 0.0, 0.5, 0.112], ["Ga", 0.1667, 0.8333, 0.112], ["Ga", 0.0, 0.0, 0.112], ["Ga", 0.1667, 0.3333, 0.112], ["Ga", 0.3333, 0.6667, 0.112], ["Ga", 0.3333, 0.1667, 0.112], ["Ga", 0.5, 0.5, 0.112], ["Ga", 0.6667, 0.8333, 0.112], ["Ga", 0.5, 0.0, 0.112], ["Ga", 0.6667, 0.3333, 0.112], ["Ga", 0.8333, 0.6667, 0.112], ["Ga", 0.8333, 0.1667, 0.112], ["N", 0.1667, 0.6667, 0.1259], ["N", 0.3333, 1.0, 0.1259], ["N", 0.1667, 0.1667, 0.1259], ["N", 0.3333, 0.5, 0.1259], ["N", 0.5, 0.8333, 0.1259], ["N", 0.5, 0.3333, 0.1259], ["N", 0.6667, 0.6667, 0.1259], ["N", 0.8333, 1.0, 0.1259], ["N", 0.6667, 0.1667, 0.1259], ["N", 0.8333, 0.5, 0.1259], ["N", 0.0, 0.8333, 0.1259], ["N", 1.0, 0.3333, 0.1259], ["Ga", 0.1667, 0.6667, 0.1681], ["Ga", 0.3333, 1.0, 0.1681], ["Ga", 0.1667, 0.1667, 0.1681], ["Ga", 0.3333, 0.5, 0.1681], ["Ga", 0.5, 0.8333, 0.1681], ["Ga", 0.5, 0.3333, 0.1681], ["Ga", 0.6667, 0.6667, 0.1681], ["Ga", 0.8333, 1.0, 0.1681], ["Ga", 0.6667, 0.1667, 0.1681], ["Ga", 0.8333, 0.5, 0.1681], ["Ga", 0.0, 0.8333, 0.1681], ["Ga", 1.0, 0.3333, 0.1681], ["N", 0.0, 0.5, 0.1819], ["N", 0.1667, 0.8333, 0.1819], ["N", 0.0, 0.0, 0.1819], ["N", 0.1667, 0.3333, 0.1819], ["N", 0.3333, 0.6667, 0.1819], ["N", 0.3333, 0.1667, 0.1819], ["N", 0.5, 0.5, 0.1819], ["N", 0.6667, 0.8333, 0.1819], ["N", 0.5, 0.0, 0.1819], ["N", 0.6667, 0.3333, 0.1819], ["N", 0.8333, 0.6667, 0.1819], ["N", 0.8333, 0.1667, 0.1819], ["Ga", 0.0, 0.5, 0.2241], ["Ga", 0.1667, 0.8333, 0.2241], ["Ga", 0.0, 0.0, 0.2241], ["Ga", 0.1667, 0.3333, 0.2241], ["Ga", 0.3333, 0.6667, 0.2241], ["Ga", 0.3333, 0.1667, 0.2241], ["Ga", 0.5, 0.5, 0.2241], ["Ga", 0.6667, 0.8333, 0.2241], ["Ga", 0.5, 0.0, 0.2241], ["Ga", 0.6667, 0.3333, 0.2241], ["Ga", 0.8333, 0.6667, 0.2241], ["Ga", 0.8333, 0.1667, 0.2241], ["N", 0.1667, 0.6667, 0.2379], ["N", 0.3333, 1.0, 0.2379], ["N", 0.1667, 0.1667, 0.2379], ["N", 0.3333, 0.5, 0.2379], ["N", 0.5, 0.8333, 0.2379], ["N", 0.5, 0.3333, 0.2379], ["N", 0.6667, 0.6667, 0.2379], ["N", 0.8333, 1.0, 0.2379], ["N", 0.6667, 0.1667, 0.2379], ["N", 0.8333, 0.5, 0.2379], ["N", 0.0, 0.8333, 0.2379], ["N", 1.0, 0.3333, 0.2379], ["H", 0.3333, 1.0, 0.2599], ["H", 0.1667, 0.1667, 0.2599], ["H", 0.3333, 0.5, 0.2599], ["H", 0.5, 0.8333, 0.2599], ["H", 0.6667, 0.6667, 0.2599], ["H", 0.6667, 0.1667, 0.2599], ["H", 0.8333, 0.5, 0.2599], ["H", 0.0, 0.8333, 0.2599], ["H", 1.0, 0.3333, 0.2599], ["Zr", 0.7028, 0.5323, 0.6618], ["N", 0.2241, 0.9931, 0.6401], ["O", 0.178, 0.8328, 0.9614], ["O", 0.4911, 0.2246, 0.7525], ["Zr", 0.3777, 0.9845, 0.6757], ["O", 0.1273, 0.3453, 0.9049], ["O", 0.2709, 0.5418, 0.8501], ["O", 0.0276, 0.0282, 0.9599], ["O", 0.6529, 0.4825, 0.9145], ["O", 0.5013, 0.6175, 0.9072], ["O", 0.3171, 0.2591, 0.8017], ["Hf", 0.8083, 0.9885, 0.6709], ["N", 0.4144, 0.8816, 0.849], ["N", 0.8288, 0.7487, 0.8107], ["Hf", 0.4591, 0.0268, 0.8832], ["O", 0.0024, 0.8616, 0.8626], ["Hf", 0.2814, 0.5728, 0.7497], ["O", 0.6238, 0.3265, 0.8034], ["Hf", 0.1559, 0.5896, 0.6774], ["O", 0.1159, 0.8464, 0.7999], ["O", 0.6149, 0.5796, 0.6971], ["O", 0.8826, 0.7188, 0.7465], ["O", 0.7757, 0.5376, 0.8523], ["Hf", 0.3163, 0.4151, 0.8291], ["O", 0.2743, 0.6551, 0.7933], ["Hf", 0.3061, 0.4964, 0.9326], ["O", 0.7029, 0.3592, 0.642], ["O", 0.9743, 0.9659, 0.6946], ["O", 0.7763, 0.1989, 0.8094], ["O", 0.9772, 0.0727, 0.7957], ["Hf", 0.1494, 0.1122, 0.715], ["O", 0.1453, 0.2373, 0.8498], ["Hf", 0.2953, 0.8304, 0.8136], ["O", 0.157, 0.7647, 0.6743], ["Zr", 0.6265, 0.5723, 0.8746], ["Hf", 0.573, 0.9035, 0.7342], ["O", 0.1612, 0.341, 0.9614], ["O", 0.306, 0.4152, 0.7599], ["N", 0.4221, 0.9651, 0.7781], ["Hf", 0.65, 0.7397, 0.8094], ["O", 0.4847, 0.9823, 0.6431], ["N", 0.5209, 0.5203, 0.646], ["O", 0.2918, 0.5851, 0.7063], ["Hf", 0.6604, 0.0285, 0.9336], ["O", 0.7908, 0.3626, 0.7505], ["O", 0.7362, 0.4261, 0.6946], ["Hf", 0.9628, 0.7124, 0.8357], ["N", 0.15, 0.0398, 0.7563], ["O", 0.3333, 0.2769, 0.7055], ["N", 0.7159, 0.0918, 0.7511], ["Hf", 0.1543, 0.2192, 0.7748], ["O", 0.7755, 0.7522, 0.9014], ["Hf", 0.5035, 0.2774, 0.9297], ["O", 0.6753, 0.8431, 0.9585], ["O", 0.4302, 0.4043, 0.8614], ["Zr", 0.0086, 0.1775, 0.9365], ["O", 0.6739, 0.3502, 0.9598], ["Zr", 0.7492, 0.3413, 0.8377], ["Zr", 0.5117, 0.6711, 0.6707], ["Hf", 0.5017, 0.3752, 0.7814], ["O", 0.6016, 0.1614, 0.9175], ["O", 0.4953, 0.7081, 0.752], ["O", 0.1481, 0.7213, 0.7448], ["O", 0.1227, 0.3466, 0.8047], ["Zr", 0.1913, 0.9921, 0.9367], ["O", 0.96, 0.3674, 0.8455], ["Hf", 0.8978, 0.9374, 0.8832], ["O", 0.0611, 0.4608, 0.7604], ["O", 0.3889, 0.1731, 0.8925], ["N", 0.6554, 0.8334, 0.6469], ["N", 0.1141, 0.6539, 0.8423], ["Hf", 0.6873, 0.7007, 0.7343], ["O", 0.612, 0.201, 0.8598], ["Hf", 0.2598, 0.9272, 0.7485], ["O", 0.3567, 0.3478, 0.9206], ["Zr", 0.3276, 0.8035, 0.934], ["O", 0.5141, 0.1737, 0.69], ["O", 0.2263, 0.9825, 0.7069], ["O", 0.9634, 0.992, 0.6433], ["O", 0.4192, 0.8963, 0.7113], ["O", 0.4972, 0.9589, 0.9617], ["Hf", 0.0839, 0.5116, 0.8103], ["O", 0.0536, 0.2108, 0.7364], ["Hf", 0.0981, 0.5173, 0.8795], ["O", 0.0057, 0.4678, 0.6462], ["Hf", 0.618, 0.158, 0.7769], ["N", 0.2736, 0.9164, 0.908], ["O", 0.9805, 0.5047, 0.9619], ["Hf", 0.9422, 0.1788, 0.8279], ["N", 0.3532, 0.1497, 0.9582], ["Zr", 0.8936, 0.2608, 0.7349], ["O", 0.5992, 0.5001, 0.7485], ["O", 0.8198, 0.6583, 0.9587], ["Hf", 0.6568, 0.6745, 0.9386], ["Hf", 0.439, 0.7336, 0.8738], ["O", 0.3216, 0.6407, 0.6484], ["O", 0.8369, 0.0506, 0.9111], ["Hf", 0.0443, 0.8741, 0.6645], ["Zr", 0.256, 0.2448, 0.8857], ["O", 0.8429, 0.0144, 0.851], ["O", 0.8423, 0.1637, 0.9602], ["N", 0.5152, 0.8914, 0.905], ["N", 0.6706, 0.8437, 0.7051], ["N", 0.5997, 0.7182, 0.8521], ["Zr", 0.5313, 0.3311, 0.7137], ["O", 0.9844, 0.4399, 0.7018], ["O", 0.8256, 0.1595, 0.6441], ["N", 0.2662, 0.6324, 0.9052], ["O", 0.8197, 0.1636, 0.6962], ["N", 0.8821, 0.6966, 0.6463], ["Hf", 0.8408, 0.5035, 0.9373], ["Hf", 0.9495, 0.8806, 0.779], ["O", 0.93, 0.549, 0.7968], ["O", 0.9369, 0.5018, 0.9008], ["O", 0.7506, 0.8453, 0.7684], ["O", 0.4942, 0.5244, 0.9612], ["Zr", 0.8283, 0.3219, 0.6703], ["Hf", 0.9421, 0.5637, 0.754], ["O", 0.3232, 0.645, 0.9619], ["O", 0.5067, 0.536, 0.8052], ["O", 0.0864, 0.0702, 0.9058]]}, "definitions": "The barrier for holes is the channel's valence edge less the insulator's, and that for electrons is the insulator's conduction edge less the channel's. By our own rule, the glass's valence edge passes over one filled level for every 20 anions, which in oxides usually puts it 0.2 to 0.7 eV under the highest, and with nitrogen can put it further. Its conduction edge passes over up to as many empty levels that are spread over fewer than ten atoms.", "run_times": ["r²SCAN and HSE06 on the channel's crystal (4 atoms): 11 s on 16 vCPUs (Intel Xeon).", "melt, quench and vibrations of the glass with PET-MAD, 6 runs (104 atoms): 1,671 to 1,793 s each on 4 vCPUs (AMD EPYC).", "r²SCAN relaxation of the glass in the DFT code, 6 runs (104 atoms): 135 to 798 s each on 16 vCPUs (AMD EPYC, Intel Xeon).", "levels of the glass in the DFT code, once with HSE06 and twice with dielectric-dependent PBE0, 6 runs (104 atoms): 417 to 1,026 s each on 16 vCPUs (AMD EPYC, Intel Xeon).", "melt and quench of the insulator on the channel with PET-MAD, 10 runs (289 atoms): 794 to 3,330 s each on 16 vCPUs (AMD EPYC, Intel Xeon).", "r²SCAN relaxation of the stack in the DFT code, 10 runs (379 atoms): 607 to 1,836 s each on 16 vCPUs (AMD EPYC, Intel Xeon)."]}